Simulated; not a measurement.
{"formula": "Mg(BC4N4)2·2H2O", "space_group": "I-42d", "property": "relaxed structure and formation energy", "method": {"name": "r²SCAN+rVV10", "program": "dft", "known_error": "On molecular and organic crystals with hydrogen in our tests, none with a Hubbard U, it put 14 formation energies 0.1 eV per atom below their measured enthalpies, and made volumes 5% too small, on average. Its competing phases and elements may have used any of our builds. Put on one zero, their energies agreed within 0.13 meV per atom in nine of ten, but about one magnetic run in fifty ended in another state."}, "notes": ["A learned potential took the relaxation's first steps, and DFT finished it. No distortion of lower symmetry was looked for, except any that an order of spins or orbitals brings, so the crystal may be unstable against one.", "The hull is built from a list of measured and predicted phases of these elements, in the same method. Most of those were relaxed by a learned potential and then loosely by DFT, which in a few left the potential's cell as it was.", "A label such as C1 counts that element's sites, in the structure's order.", "Our list of phases has no other structure of this formula, so none was compared.", "The gap in r²SCAN+rVV10 is typically 20 to 30% too narrow, by our tests."], "structure": {"cell": {"a": 12.265, "c": 9.107}, "sites": [["Mg", "4a", 0, 0, 0], ["B", "8d", 0.2882, 0.25, 0.125], ["C", "16e", 0.1395, 0.1976, 0.5], ["C", "16e", 0.1589, 0.7098, 0.3105], ["O", "8c", 0, 0, 0.2222], ["N", "16e", 0.0898, 0.1567, 0.408], ["N", "16e", 0.0962, 0.6471, 0.27], ["H", "16e", 0.0313, 0.0562, 0.2857]], "relaxed_in": "r²SCAN+rVV10", "before_relaxation": {"source": "a measured one from the Crystallography Open Database", "space_group": "I-42d", "cell": {"a": 12.368, "c": 9.171}, "sites": [["Mg", "4a", 0, 0, 0], ["B", "8d", 0.2859, 0.25, 0.125], ["C", "16e", 0.1416, 0.1968, 0.5006], ["C", "16e", 0.1592, 0.7077, 0.3098], ["O", "8c", 0, 0, 0.2209], ["N", "16e", 0.0928, 0.156, 0.411], ["N", "16e", 0.0976, 0.6454, 0.2701], ["H", "16e", 0.0319, 0.0457, 0.277]]}}, "values": {"formation_energy_eV_per_atom": -0.217, "energy_above_hull_meV_per_atom": 460, "cohesive_energy_eV_per_atom": 5.4, "band_gap_eV": 5.82, "gap_is_direct": true, "least_direct_gap_eV": 5.82, "density_g_per_cm3": 1.41, "volume_Å3_per_atom": 13.7, "magnetic_order": "none", "dimensions_of_bonding": 3, "is_polar": false, "nearest_neighbours_Å": {"O–H": 0.98, "C–N": 1.15, "B–C": 1.58, "Mg–O": 2.02}, "neighbours": {"Mg": "2 O at 2.02 Å and 4 N at 2.16 Å [MgO₂N₄ octahedron, angles 85 to 95°]", "B": "4 C (2 at 1.58 and 2 at 1.59 Å)", "C1 and C2": "1 N at 1.15 Å and 1 B at 1.58 to 1.59 Å (N–C–B 175 to 178°)", "O": "2 H at 0.98 Å (108° apart) and 1 Mg at 2.02 Å", "N1": "1 C at 1.15 Å", "N2": "1 C at 1.15 Å and 1 Mg at 2.16 Å", "H": "1 O at 0.98 Å, facing 1 N at 1.81 Å (O–H···N 178°)"}, "lowest_mixture_of_other_formulas": [{"formula": "C3H6N6", "space_group": "P2_1/c", "share_of_atoms": 0.4, "formation_energy_eV_per_atom": -0.23}, {"formula": "C", "share_of_atoms": 0.24}, {"formula": "Mg3(BO3)2", "space_group": "Pnnm", "share_of_atoms": 0.147, "formation_energy_eV_per_atom": -2.927, "structure_is_from": "the Materials Project"}, {"formula": "N2", "space_group": "P4_2/mnm", "share_of_atoms": 0.107, "formation_energy_eV_per_atom": -0.047, "structure_is_from": "the Materials Project"}, {"formula": "BN", "space_group": "P6_3/mmc", "share_of_atoms": 0.107, "formation_energy_eV_per_atom": -1.409, "structure_is_from": "the Materials Project"}], "energy_above_that_mixture_meV_per_atom": 460}, "measured": ["Measured at 150 K: a = 12.368 Å and c = 9.171 Å (Nitschke et al., Dalton transactions, 2014; COD 7029833). The relaxed volume is 2.3% smaller. In the measured cell, the relaxed fractional coordinates put every atom but H within 0.05 Å of its measured place, and every H within 0.16 Å. A measured place of H is often rough, above all where it was found with X-rays, which hardly see H and put it too near the atom that it is bonded to."], "notes_on_the_results": {"notes": ["The formation energy is relative to hcp Mg, α-rhombohedral B, graphite, O₂ molecules, N₂ molecules and H₂ molecules.", "The relaxed crystal is itself among the listed phases, one from the Materials Project, and the Materials Project or the COD lists a sample in its space group.", "No moments survive from a start with parallel spins.", "The band gap is direct, at Γ."]}, "run_times": {"relaxation_and_ground_state": ["The learned potential PET-MAD, first guess at the structure, which DFT may not use (50 atoms): 26 s on 4 vCPUs (AMD EPYC).", "r²SCAN+rVV10 single point, 2 runs (50 atoms): 21 s (3×3×3 k-mesh, spin-polarised) and 29 s (4×4×4 k-mesh) on 16 vCPUs (Intel Xeon).", "r²SCAN+rVV10 relaxation (50 atoms, 3×3×3 k-mesh, 6 steps): 26 s on 16 vCPUs (Intel Xeon).", "r²SCAN+rVV10 single point with band energies, 2 runs (50 atoms, 3×3×3 k-mesh): 19 s (bands at 6 k-points) and 31 s (bands at 25 k-points) on 16 vCPUs (Intel Xeon).", "Together these used 35 vCPU-minutes."]}}